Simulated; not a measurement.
{"formula": "FeCoNiGa", "space_group": "F-43m", "property": "orbital make-up of the electronic states", "method": {"name": "r²SCAN, with Löwdin's projections of the states", "program": "our DFT code", "known_error": "In our tests on 61 crystals, our DFT code and VASP agreed within 0.05 eV on a centre and 1 point on a share nine times in ten, but another choice of orbitals often changes a share by 10 to 60% of itself, and typically moves a centre by 0.1 eV, or by 0.3 for an early metal's d and 0.7 for a metal's p."}, "notes": ["Our DFT code projects the states on free atoms' orbitals, made orthogonal by Löwdin's method, and our own script averages over energy, so counts and shares are approximate.", "A shell's centre is the mean energy of the middle 80% of its filled states, over all its element's atoms, and its marks are the means around their 10% and 90% points. Its count includes its share of the bonds, so a formally empty shell has one too.", "Energies are from the Fermi level, and states are counted down to −12 eV, or −17 for Ga 4s and Ga 4p. A shell may have gaps between its marks, so its centre is a mean and needn't be a level. Weight in a distant band can pull a mark far out, and the centre too.", "Densities of states are of both spins, and are converged to about 5%, except beside narrow peaks and in dips. Those at the Fermi level are averaged over about 0.1 eV, so beside a steep edge they take in its tail.", "The rest of the states lies in shells that aren't named, such as most elements' outer s, or in no orbital, as between the atoms. Most metals' empty p shells aren't projected on, so their neighbours' counts and shares take in part of that weight.", "The remaining notes are on the crystal's structure and ground state.", "r²SCAN puts the magnetic metals Cr, Fe and Co too low in energy beside many of their compounds, so one that has been made can seem unstable, most of all where that element is among its competing phases.", "r²SCAN can give a metal moments that are too large, or that the real one lacks, and can choose the wrong order."], "caution": "The crystal's structure or ground state is in some doubt; see the notes after the results.", "structure": {"cell": {"a": 5.727}, "sites": [["Fe", "4a", 0, 0, 0], ["Co", "4c", 0.25, 0.25, 0.25], ["Ni", "4d", 0.75, 0.75, 0.75], ["Ga", "4b", 0.5, 0.5, 0.5]], "relaxed_in": "r²SCAN", "starting_structure": "a calculated one from the Alexandria database"}, "values": {"filled_shells": {"Fe 3d": {"electrons_per_atom": 6.6, "centre_eV": -3.8, "lower_mark_eV": -5.6, "upper_mark_eV": -1.9}, "Co 3d": {"electrons_per_atom": 7.8, "centre_eV": -2.91, "lower_mark_eV": -4.9, "upper_mark_eV": -1.4}, "Ni 3d": {"electrons_per_atom": 8.8, "centre_eV": -2.76, "lower_mark_eV": -4.5, "upper_mark_eV": -1.5}, "Ga 4s": {"electrons_per_atom": 1.3, "centre_eV": -8.06, "lower_mark_eV": -10.1, "upper_mark_eV": -3.4}, "Ga 4p": {"electrons_per_atom": 2.9, "centre_eV": -4.33, "lower_mark_eV": -7.2, "upper_mark_eV": -1.3}}, "states_at_the_fermi_level_per_eV_per_atom": 0.45, "mean_states_per_eV_per_atom_in_ranges_from_the_fermi_level": {"−1.5 to 0 eV": 0.47, "−0.3 to 0 eV": 0.41, "0 to 0.3 eV": 0.7, "0 to 1.5 eV": 0.91}, "shares_at_the_fermi_level_percent": {"Ni 3d": 34, "Fe 3d": 32, "Ga 4p": 14, "Co 3d": 9, "Ga 4s": 2, "the rest": 9}, "states_at_the_fermi_level_per_eV_per_atom_of_its_element": {"Fe 3d": 0.58, "Co 3d": 0.16, "Ni 3d": 0.61, "Ga 4s": 0.041, "Ga 4p": 0.24}}, "ground_state": {"method": "r²SCAN", "program": "our DFT code", "energy_above_hull_meV_per_atom": 54, "magnetic_order": "ferromagnetic"}, "notes_on_the_results": {"notes": ["Within 1.5 eV of the Fermi level the density of states, per eV and atom and averaged over about 0.1 eV, is highest (1.45) at +0.35 eV. It stays above half of that from +0.18 to +1.43 eV. Within 1.5 eV of the Fermi level it is lowest (0.16) at −0.45 eV.", "The remaining notes are on the crystal's structure and ground state.", "The crystal's relaxation moved far from the starting structure.", "The crystal's relaxation began in space group I-4m2 with 4 atoms in the primitive cell, and ended within 0.03 Å of the higher symmetry of space group F-43m."]}, "run_times": {"this_property": ["Our DFT code, r²SCAN single point with density of states (4 atoms, 11×11×11 k-mesh, 20×20×20 k-mesh for the density of states, spin-polarised): 48 s on 4 vCPUs (AMD EPYC)."]}}